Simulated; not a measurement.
{"formula": "CuO", "space_group": "P4_2/mmc", "property": "relaxed structure and ground state", "method": {"name": "r²SCAN+rVV10", "program": "dft", "in_general": "The crystal is relaxed with density functional theory in a plane-wave PAW code, using r²SCAN+rVV10, with spin. That is r²SCAN, a meta-GGA functional, with the nonlocal rVV10 term for dispersion forces. DFT starts from a learned potential's guess (PET-MAD or PET-OMat) where that lies near the starting structure, and from the starting structure too where the guess goes far. A few collinear magnetic orders are tried wherever a moment survives, and the relaxation keeps the starting symmetry unless such an order lowers it. All this is at 0 K, for perfectly ordered crystals, without zero-point energy, spin–orbit coupling or a Hubbard U."}, "structure": {"cell": {"a": 2.88, "c": 5.137}, "sites": [["Cu", "2c", 0, 0.5, 0], ["O", "2e", 0, 0, 0.25]], "relaxed_in": "r²SCAN+rVV10", "starting_structure": "a measured one from the Crystallography Open Database", "before_relaxation": {"space_group": "C2/c", "cell": {"a": 4.684, "b": 3.423, "c": 5.129, "beta": 99.54}, "sites": [["Cu", "4c", 0.25, 0.25, 0], ["O", "4e", 0, 0.0816, 0.25]]}}, "values": {"volume_Å3_per_atom": 10.65, "density_g_per_cm3": 6.2, "formation_energy_eV_per_atom": -0.792, "cohesive_energy_eV_per_atom": 4.28, "band_gap_eV": 0.39, "least_direct_gap_eV": 0.82, "magnetic_order": "antiferromagnetic", "net_spin_moment_μB_per_formula_unit": 0.0, "largest_atomic_spin_moment_μB": 0.58}, "measured": ["The calculation began from the structure of COD 7212242 (Volanti et al., CrystEngComm, 2010, doi:10.1039/b922978g)."], "notes_on_the_results": {"notes": ["Relaxed CuO: space group P4_2/mmc, 4 atoms in the primitive cell, 10.65 Å³ per atom, 6.20 g/cm³", "The crystal began in space group C2/c with 4 atoms in the primitive cell, and ended within 0.03 Å of this higher symmetry.", "Neighbours: Cu has 4 O at 1.93 Å and 4 Cu at 2.88 Å [CuO₄ square, angles 83 to 97°]. O has 4 Cu at 1.93 Å.", "DFT ends in this structure both from the starting structure and from a learned potential's guess.", "Formation energy: −0.792 eV per atom, from fcc Cu (space group Fm-3m) and O₂ molecules.", "Magnetism: antiferromagnetic, with no net moment. Spins are opposed in all of the Cu–Cu pairs at 2.88 Å and in half at 3.28 Å. The spins form (111) layers 0.9 Å apart, two up and two down. The moments within atomic spheres, whose radii are about 0.4 of each atom's shortest bond and so grow with it, are Cu ±0.58 μB.", "This is the lowest state found from 15 collinear starts. On the structure relaxed from parallel spins, rougher runs with fewer k-points give the states these energies in meV per Cu, by the share of pairs that are opposed: this order (all of other Cu–Cu at 2.87 Å, all of bridged Cu–Cu at 2.87 Å, half of Cu–Cu at 3.28 Å and all at 5.16 Å), −39; none of other Cu–Cu at 2.87 Å, all of bridged Cu–Cu at 2.87 Å, half of Cu–Cu at 3.28 Å and all at 5.16 Å, −37; none of other Cu–Cu at 2.87 Å, none of bridged Cu–Cu at 2.87 Å, half of Cu–Cu at 3.28 Å and all at 5.16 Å, −31; parallel, 0. With each relaxed and with the full k-points, this state lies 39 meV per Cu below parallel spins. The list leaves out further states, from −29 up. In the list, the state at 0 is a metal.", "Band gap (r²SCAN+rVV10): 0.39 eV, indirect. The least direct gap is 0.82 eV. That is in the zone of the magnetic cell, which is twice as large as the crystal's primitive cell and folds its bands."]}, "run_times": {"this_calculation": ["r²SCAN+rVV10 single point, 15 runs: from 5 s (4 atoms, 392 k-points, light settings) to 16 s (4 atoms, 392 k-points, spin-polarised, light settings) on 4 vCPUs (AMD EPYC), summing to 2.7 min.", "r²SCAN+rVV10 single point, 5 runs (spin-polarised, light settings): from 4 s (8 atoms, 216 k-points) to 19 s (16 atoms, 5×5×5 k-mesh) on 16 vCPUs, summing to 52 s.", "r²SCAN+rVV10 relaxation, 10 runs: from 4 s (8 atoms, 240 k-points, spin-polarised, 2 steps) to 62 s (4 atoms, 4,608 k-points, spin-polarised, 4 steps) on 16 vCPUs, summing to 2.7 min.", "r²SCAN+rVV10 single point with band energies, 2 runs (8 atoms, 512 k-points, spin-polarised): 7 s (bands at 39 k-points) and 16 s (bands at 351 k-points) on 16 vCPUs (AMD EPYC).", "Together these used 74 vCPU-minutes."]}}